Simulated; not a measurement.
{"formula": "Mg3Hg2Se5", "space_group": "I-4m2", "property": "surface energy and band edges", "of": {"face": "(1 1 10)", "termination": "Mg3Hg2Se5, with Mg3Hg2Se5 at 2.12 Å beneath it as cut"}, "method": {"name": "r²SCAN+rVV10 on a slab, with HSE06 for the band edges that are marked so", "program": "dft", "known_error": "In our tests on ten faces, ionisation energies were on average 0.4 eV off in HSE06 and 0.8 in r²SCAN, and up to 1.1 and 1.7 too low (MgO), and seven faces' affinities 0.3 and 0.4 eV off on average, and up to 0.9 and 1.2; the surface energy is untested."}, "notes": ["The cut breaks 4.7 Mg–Se (2.56 to 2.58 Å) and 3.1 Hg–Se (2.65 to 2.66 Å) bonds per nm², for the two new faces together.", "The slab is bare and stoichiometric. A learned potential (PET-OMat) chose its cut and starting positions, from which r²SCAN+rVV10 relaxed it, with its middle held. A reconstruction may have been missed.", "The values leave out spin–orbit coupling.", "The remaining notes are on the crystal's structure and ground state.", "Without spin–orbit coupling, a narrow gap in r²SCAN+rVV10 of a compound of Sb, Te, Hg or Tl can be too wide as well as too narrow."], "values": {"surface_energy_J_per_m2": 0.49, "ionisation_energy_eV": 5.79, "electron_affinity_eV": 4.81, "ionisation_energy_hse06_eV": 6.07, "electron_affinity_hse06_eV": 4.62, "gap_at_face_eV": 0.98, "tensile_surface_stress_averaged_over_directions_N_per_m": 0.2, "outer_atoms_move_out_from_slab_middle_A": {"Se": {"least": 0.07, "greatest": 0.26}, "Mg": -0.47, "Hg": -0.52}}, "structure": {"cell": {"a": 4.264, "c": 29.909}, "sites": [["Mg", "2a", 0, 0, 0], ["Mg", "4e", 0, 0, 0.4035], ["Hg", "4e", 0, 0, 0.1972], ["Se", "2c", 0, 0.5, 0.25], ["Se", "4f", 0, 0.5, 0.0483], ["Se", "4f", 0, 0.5, 0.6441]], "relaxed_in": "r²SCAN+rVV10", "starting_structure": "a calculated one, made by putting other elements into a structure from the Materials Project or the Crystallography Open Database and relaxing it with the learned potential PET-OMat", "slab": {"atoms": 80, "thickness_A": 17.0, "surface_cell": {"a": 6.03, "b": 21.23, "gamma": 90.0}}}, "ground_state": {"method": "r²SCAN+rVV10", "program": "dft", "energy_above_hull_meV_per_atom": 32, "magnetic_order": "none"}, "run_times": {"this_property": ["The learned potential PET-OMat, first guess at the structure, which DFT may not use (10 atoms): 12 s on 4 vCPUs (Intel Xeon).", "The learned potential PET-OMat, screening and relaxations of candidate slabs, 3 runs (at most 128 atoms): from 55 s (1 face) to 3.0 min (14 faces) on 16 vCPUs, summing to 5.6 min.", "r²SCAN+rVV10 single point, 11 runs: from 11 s (10 atoms, 112 k-points) to 1.9 min (80 atoms, 10 k-points, cell with vacuum) on 16 vCPUs (AMD EPYC), summing to 7.7 min.", "r²SCAN+rVV10 single point, 2 runs: 27 s (20 atoms, 9 k-points, cell with vacuum) and 49 s (10 atoms, 160 k-points) on 4 vCPUs (AMD EPYC).", "r²SCAN+rVV10 relaxation in a fixed cell, 6 runs (cell with vacuum): from 22 s (20 atoms, 16 k-points, 4 steps) to 2.3 min (80 atoms, 8 k-points, 6 steps) on 16 vCPUs (AMD EPYC), summing to 8.1 min.", "r²SCAN+rVV10 single point with band energies, 3 runs (cell with vacuum): from 69 s (40 atoms, 25 k-points, bands at 20 k-points) to 4.5 min (80 atoms, 7 k-points, bands at 15 k-points) on 16 vCPUs (AMD EPYC), summing to 8.4 min.", "r²SCAN+rVV10 single point with band energies (10 atoms, 81 k-points, bands at 1 k-point): 14 s on 4 vCPUs (AMD EPYC).", "HSE06 single point with band energies (10 atoms, 81 k-points, bands at 1 k-point): 27 s on 16 vCPUs (AMD EPYC).", "HSE06 single point, 3 runs (cell with vacuum): from 41 s (20 atoms, 9 k-points) to 4.0 min (50 atoms, 4 k-points) on 16 vCPUs (AMD EPYC), summing to 7.8 min.", "Together these used 10 vCPU-hours.", "These runs were for 3 cuts of its faces together."]}}